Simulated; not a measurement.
{"formula": "NiPdPt", "space_group": "Cmcm", "property": "electric field gradients and quadrupole couplings", "method": {"name": "r²SCAN", "program": "our DFT code", "known_error": "These runs use our DFT code's usual PAW data, as the ground state did."}, "notes": ["The gradients are for atoms at rest. Vzz is the tensor's principal value of largest size. A coupling is the size of eQVzz/h, for the isotope's tabulated quadrupole moment Q (Stone, IAEA, INDC(NDS)-0833, 2021).", "Spin–orbit coupling is left out, which can move the gradients at and beside Pt. In our tests it moved some heavy elements' by next to nothing, and Bi's in Bi₂Se₃ by over half.", "We haven't compared a gradient at Pt with measurement, so the known error doesn't cover it.", "The gradients are those of the magnetic state, whose order, uneven filling of the orbitals or slight distortion can give a site a gradient or an asymmetry that the structure's symmetry forbids. Where it makes a site's atoms differ, the largest is given. An NQR line leaves out the hyperfine field of that order, which would split it.", "The remaining notes are on the crystal's structure and ground state.", "r²SCAN can give a metal moments that are too large, or that the real one lacks, and can choose the wrong order."], "caution": "Some of these results are doubtful; see the notes after them.", "values": {"sites": {"Ni": {"Vzz_1e21_V_per_m2": 1.16, "asymmetry": 0.16, "isotope": "61Ni", "quadrupole_coupling_size_MHz": 4.54, "highest_NQR_line_MHz": 2.28}, "Pd": {"Vzz_1e21_V_per_m2": 1.75, "asymmetry": 0.01, "isotope": "105Pd", "quadrupole_coupling_size_MHz": 28.0, "highest_NQR_line_MHz": 8.39}, "Pt": {"Vzz_1e21_V_per_m2": -8.8, "asymmetry": 0.23, "Vzz_axis": "along a (towards a neighbouring Pt)"}}}, "structure": {"cell": {"a": 2.706, "b": 15.435, "c": 3.99}, "sites": [["Ni", "4c", 0, 0.0455, 0.25], ["Pd", "4c", 0, 0.2058, 0.25], ["Pt", "4c", 0, 0.3924, 0.25]], "relaxed_in": "r²SCAN", "starting_structure": "a calculated one from the Alexandria database"}, "ground_state": {"method": "r²SCAN", "program": "our DFT code", "energy_above_hull_meV_per_atom": 46, "magnetic_order": "ferromagnetic"}, "notes_on_the_results": {"notes": ["By Löwdin's projections in our DFT code, Pt's d orbitals hold 9.06 electrons, and dxy + dx²−y² − (dxz + dyz)/2 − dz² is +0.06, with z along the axis of Vzz. These counts move charge from anions to cations, so they compare only between sites with like neighbours, and to about 0.03 electron. A positive imbalance makes Vzz more positive, but uneven p orbitals, which aren't counted, often outweigh it.", "The gradient at Pd and Pt is what is left of large parts that cancel. In our repeats of gradients over 0.3 × 10²¹ V/m² that passed our other checks, our DFT code's and VASP's sizes differed by over a quarter at 3 of 36 sites of Pd.", "The gradient at Ni is less sure than the known error says. In our repeats of gradients over 0.3 × 10²¹ V/m² that passed our other checks, our DFT code's and VASP's sizes differed by over a quarter at 17 of 48 sites of Ni, against 4% of the sites of most other elements.", "At Ni and Pd, a coarser mesh of k-points may change the gradient by up to a quarter, or by 0.04 × 10²¹ V/m² where it is small."]}, "run_times": {"this_property": ["Our DFT code, r²SCAN single point with electric field gradients (6 atoms, 4,800 k-points, spin-polarised): 64 s on 16 vCPUs (Intel Xeon).", "Our DFT code, r²SCAN single point with electric field gradients on a coarser k-mesh as a check (6 atoms, 2,250 k-points, spin-polarised): 51 s on 16 vCPUs (Intel Xeon).", "Our DFT code, r²SCAN single point (6 atoms, 1,188 k-points, spin-polarised): 39 s on 16 vCPUs (AMD EPYC).", "Together these used 41 vCPU-minutes."]}}